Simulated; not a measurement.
{"formula": "Ru2WAl", "space_group": "P4/mmm", "property": "Bader charges", "method": {"name": "r²SCAN, with Bader's analysis of the density", "program": "our DFT code", "known_error": "In our tests on over 100 crystals, our DFT code's and VASP's mean charges of an element differed by 0.01 e in the median, and by about 0.3 e at most, in perchlorates, where our DFT code's match a calculation with all the electrons."}, "notes": ["A Bader charge is not an oxidation state: in a salt it's usually smaller, and in an alloy it also counts how the atoms share the space.", "Our own script averages the atoms' charges, and gives any maximum of the density on a bond between two like atoms of a non-metal or metalloid to those atoms.", "Electrons between the atoms, as in an electride, count as an atom's unless the density has a maximum there.", "The values leave out spin–orbit coupling."], "values": {"mean_charges_e": {"Ru": -1.4, "W": 0.74, "Al": 2.05}, "mean_basin_volumes_Å3": {"Ru": 18.5, "W": 13.8, "Al": 5.0}}, "structure": {"cell": {"a": 2.983, "c": 6.272}, "sites": [["Ru", "2g", 0, 0, 0.2608], ["W", "1c", 0.5, 0.5, 0], ["Al", "1d", 0.5, 0.5, 0.5]], "relaxed_in": "r²SCAN", "starting_structure": "a calculated one from the Alexandria database"}, "ground_state": {"method": "r²SCAN", "program": "our DFT code", "energy_above_hull_meV_per_atom": 45, "magnetic_order": "none"}, "run_times": {"this_property": ["Our DFT code, r²SCAN single point with Bader charges (4 atoms, 3,584 k-points): 16 s on 4 vCPUs (AMD EPYC)."]}}